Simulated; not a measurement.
{"formula": "Bi4GeS7", "space_group": "Cm", "property": "dielectric response", "method": {"name": "r²SCAN perturbation theory for the field, and r²SCAN+rVV10 finite displacements for the vibrations, at 0 K", "program": "dft", "known_error": "In our tests of r²SCAN on salts of Pb or Bi, without spin–orbit coupling, the electronic permittivity was typically 26% too low where it was over 10 (6 crystals)."}, "notes": ["r²SCAN can greatly overstate the polar distortion of a salt of Pb or Bi, and the frequencies and the static permittivity may then be well off.", "The indices and the reflectance, at normal incidence, hold well below the gap and above the vibrations, and the polarisability is by Clausius and Mossotti's relation. A single permittivity is a mean over directions, and the single index and the reflectance follow from the mean electronic permittivity. The principal indices are listed lowest first, and the birefringence is their spread.", "Tensors have x along a and y in the plane of a and b, and a Born tensor is that of the atom at its site's listed position, with a row for each direction of the field. An element's sites are numbered in the structure's order.", "The listed frequencies are harmonic, at Γ and transverse, with each degenerate set given once, and a negative one is imaginary. Stability away from Γ wasn't calculated.", "The remaining notes are on the crystal's structure and ground state.", "The ground state's two gaps alone don't show whether spin–orbit coupling has inverted the bands.", "Without spin–orbit coupling, the gap in r²SCAN+rVV10 of a compound of Pb, Bi or Po can be far wider than the real one, as it is in PbTe and Bi₂Te₃.", "With spin–orbit coupling a gap in r²SCAN+rVV10 is usually too narrow, unless the bands are inverted, so it needn't be nearer the real one than the gap without."], "caution": "Some of these results are doubtful; see the notes after them.", "structure": {"cell": {"a": 12.954, "b": 3.948, "c": 11.982, "beta": 105.05}, "sites": [["Bi", "2a", 0, 0, 0], ["Bi", "2a", 0.1419, 0, 0.426], ["Bi", "2a", 0.3061, 0, 0.1527], ["Bi", "2a", 0.6611, 0, 0.7484], ["Ge", "2a", 0.8962, 0, 0.5712], ["S", "2a", 0.0243, 0, 0.7722], ["S", "2a", 0.2789, 0, 0.6389], ["S", "2a", 0.3456, 0, 0.9436], ["S", "2a", 0.5272, 0, 0.5316], ["S", "2a", 0.662, 0, 0.0276], ["S", "2a", 0.7525, 0, 0.3532], ["S", "2a", 0.9615, 0, 0.2131]], "relaxed_in": "r²SCAN+rVV10", "starting_structure": "a calculated one from the Alexandria database"}, "values": {"static_permittivity": null, "electronic_permittivity": 14.1, "ionic_permittivity": null, "refractive_index": 3.76, "principal_refractive_indices": [3.351, 3.835, 4.062], "birefringence": 0.711, "reflectance_below_the_gap": 0.336, "electronic_polarisability_Å3_per_formula_unit": 57.5, "static_permittivity_tensor": null, "electronic_permittivity_tensor": [[14.5, 0, -0.8], [0, 16.5, 0], [-0.8, 0, 11.4]], "born_charges_e": [{"site": "Bi1", "mean": 5.77, "tensor": [[6.26, 0, -1.91], [0, 6.56, 0], [-1.35, 0, 4.49]]}, {"site": "Bi2", "mean": 5.54, "tensor": [[5.14, 0, 0.24], [0, 6.52, 0], [0.14, 0, 4.96]]}, {"site": "Bi3", "mean": 5.78, "tensor": [[5.61, 0, -0.64], [0, 7.33, 0], [-0.17, 0, 4.41]]}, {"site": "Bi4", "mean": 5.71, "tensor": [[5.54, 0, 0.03], [0, 6.72, 0], [-0.84, 0, 4.88]]}, {"site": "Ge", "mean": 4.52, "tensor": [[5.33, 0, 1.72], [0, 5.1, 0], [1.1, 0, 3.12]]}, {"site": "S1", "mean": -3.66, "tensor": [[-3.59, 0, -0.25], [0, -3.47, 0], [0.75, 0, -3.91]]}, {"site": "S2", "mean": -4.14, "tensor": [[-4.41, 0, 0.77], [0, -5.01, 0], [0.45, 0, -3.0]]}, {"site": "S3", "mean": -3.63, "tensor": [[-3.86, 0, -0.06], [0, -4.41, 0], [-0.05, 0, -2.62]]}, {"site": "S4", "mean": -4.11, "tensor": [[-4.42, 0, 0.79], [0, -5.28, 0], [0.8, 0, -2.63]]}, {"site": "S5", "mean": -4.35, "tensor": [[-4.52, 0, -1.35], [0, -5.92, 0], [-1.03, 0, -2.6]]}, {"site": "S6", "mean": -3.84, "tensor": [[-3.32, 0, 0.42], [0, -4.92, 0], [0.83, 0, -3.26]]}, {"site": "S7", "mean": -3.6, "tensor": [[-3.75, 0, 0.25], [0, -3.2, 0], [-0.62, 0, -3.84]]}], "infrared_active_frequencies_cm-1": [-48, 10, 22, 40, 41, 45, 51, 56, 68, 79, 82, 92, 95, 110, 117, 134, 150, 164, 168, 181, 187, 207, 208, 214, 221, 224, 239, 245, 246, 257, 274, 277, 293], "permittivity_that_each_adds": null, "other_optical_frequencies_cm-1": [], "highest_polar_longitudinal_frequency_cm-1": 294}, "ground_state": {"method": "r²SCAN+rVV10", "program": "dft", "energy_above_hull_meV_per_atom": 49, "magnetic_order": "none"}, "notes_on_the_results": {"notes": ["The least direct gap is only 1.02 eV in r²SCAN+rVV10, whose gaps are usually too narrow, and spin–orbit coupling is left out, so the electronic permittivity and the figures that follow from it may be far off.", "The static permittivity is too unsure to count as a result. A vibration at Γ is imaginary, at 48i cm⁻¹, so in r²SCAN+rVV10 the crystal would distort, unless zero-point motion or heat holds it. The ions' response holds only at a minimum. Moving the atoms along the vibration at 48i cm⁻¹ would lower the space group to P1. From the electrons and the real vibrations alone, the static permittivity would be 217 along b, and from 49.8 to 428 in the plane of a and c, with a mean of 232. That leaves out a polar vibration that came out imaginary or at zero, so a real crystal's value may be far higher for a field along that vibration's dipole.", "The lowest optical vibration's kinetic energy is 51% S and 47% Ge, and the highest one's 96% S.", "By site, the lowest vibration's kinetic energy is 47% Ge, 26% S2 and 18% S4.", "Spin–orbit coupling more than halves the gap in r²SCAN+rVV10, so these values, which leave it out, may be far off.", "The remaining notes are on the crystal's structure and ground state.", "The crystal's relaxation moved far from the starting structure.", "The crystal's strongest bonds, judged by their lengths, formed layers before its relaxation, and now form a three-dimensional network."]}, "run_times": {"this_property": ["r²SCAN+rVV10 finite-difference Γ-point phonons with their ground state (12 atoms, 80 k-points): 2.8 min on 16 vCPUs (AMD EPYC).", "r²SCAN DFPT permittivity and Born charges with their ground state (12 atoms, 80 k-points, 540-point k-mesh for the density and further k-points of its own for the field's response): 2.3 min on 16 vCPUs (AMD EPYC).", "Together these used 80 vCPU-minutes."]}}